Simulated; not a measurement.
{"formula": "Ba2InTaO6", "space_group": "Fm-3m", "property": "electronic permittivity and Born charges", "method": {"name": "HSE06 perturbation theory, with the ions held, on the structure from r²SCAN", "program": "dft", "known_error": "In our tests of HSE06 on 19 crystals without moments, the electronic permittivity was typically 2% from the measured one, and at worst 35% too low."}, "notes": ["The indices and the reflectance, at normal incidence, hold well below the gap and above the vibrations, and the polarisability is by Clausius and Mossotti's relation.", "Tensors have x along a and y in the plane of a and b, and a Born tensor is that of the atom at its site's listed position, with a row for each direction of the field.", "The structure's stability wasn't tested in HSE06.", "The values leave out spin–orbit coupling.", "The remaining notes are on the crystal's structure and ground state.", "In a wide-gap oxide of Ti, V, Nb, Ta, Mo or W, the gap in r²SCAN is typically 0 to 15% below the measured edge of absorption, by our tests."], "values": {"electronic_permittivity": 4.15, "refractive_index": 2.04, "principal_refractive_indices": [2.037, 2.037, 2.037], "birefringence": 0.0, "reflectance_below_the_gap": 0.117, "electronic_polarisability_Å3_per_formula_unit": 17.5, "electronic_permittivity_tensor": [[4.15, 0, 0], [0, 4.15, 0], [0, 0, 4.15]], "born_charges_e": [{"site": "Ba", "mean": 2.77}, {"site": "In", "mean": 4.07}, {"site": "Ta", "mean": 6.47}, {"site": "O", "mean": -2.68, "tensor": [[-4.13, 0, 0], [0, -1.95, 0], [0, 0, -1.95]]}]}, "structure": {"cell": {"a": 8.305}, "sites": [["Ba", "8c", 0.25, 0.25, 0.25], ["In", "4a", 0, 0, 0], ["Ta", "4b", 0.5, 0.5, 0.5], ["O", "24e", 0.2604, 0, 0]], "relaxed_in": "r²SCAN", "starting_structure": "a calculated one from the Materials Project"}, "ground_state": {"method": "r²SCAN", "program": "dft", "energy_above_hull_meV_per_atom": 0, "magnetic_order": "none"}, "run_times": {"this_property": ["HSE06 single point (10 atoms, 16 k-points): 6 s on 16 vCPUs (AMD EPYC).", "HSE06 DFPT permittivity and Born charges with their ground state (10 atoms, 16 k-points, 32-point k-mesh for the field's response in a reduced basis, 2×2×2 k-mesh for the exact exchange in that response): 4.3 min on 16 vCPUs (AMD EPYC).", "Together these used 70 vCPU-minutes."]}}